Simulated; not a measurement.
{"film": "amorphous TiSi₂O₆", "gas": "Kr", "method": "Plane-wave PAW DFT in VASP 6.6.1, at Γ, in fixed periodic cells with one neutral molecule or atom of the gas. The learned potential PET-MAD-S 1.6, with D3, proposed the sites and paths, and chose the optimiser's steps. Any structure here was then relaxed on r²SCAN+rVV10's own forces, with a cutoff of 400 eV and VASP's standard PAW datasets for most non-metals. Those settings also gave the vibrations, and leave multiple bonds such as N₂'s about 1% too long. Energies are single points at those structures, with more accurate datasets and a cutoff of 600 eV, in r²SCAN+rVV10, rev-vdW-DF2, PBE0-D3(BJ) and r²SCAN. The last lacks long-range dispersion, and any of them may prefer another site or path than the first's. Spin is assumed to be absent. Energies have no zero-point or thermal term, unless they say so.", "cells": "The film is modelled by 5 periodic cells, with no surface, which were chosen from 8 for a low energy and a wide gap. They were quenched from the melt, with springs to keep hot anions from pairing: 3 by the learned potential NEP89, under 1 GPa, at a median of about 10 K/ps and 2 by the learned potential PET-MAD-S 1.6 at a median of about 300 K/ps. The learned potential PET-MAD-S 1.6 then annealed each briefly and kept whichever of 210 or more local disturbances lowered it, and r²SCAN+rVV10 relaxed it to zero stress. This case tried 5 of them, with their atoms relaxed again in VASP.", "check_against_measurements": "This case has no verdict of its own. r²SCAN+rVV10's medians, with zero-point energy, were compared with measurements by marks that were set beforehand. Plain, melt-quenched amorphous SiO₂ passes, against silica glass. For He, Ne, H₂, O₂, Ar and N₂ the barriers to diffusion are off by 0.11 eV (14%) on average, and the permeabilities, at 200 to 1,000 °C, by a factor of 5. With Kr too, the permeabilities' activation energies are off by 0.16 eV (19%). Ar's barriers are too high, and O₂'s and N₂'s too low. SiO₂ of ordinary density that was built by bond switching is too open: its permeabilities are about 30 times too high, and their activation energies just miss their mark of 25%. A looser set of four barriers to diffusion, whose real films may differ from these cells, is off by 44%, and misses its mark of 35%. He's in amorphous ZrSiO₄ is within 1%, and water's is too low by under 10% in SiO₂ and by about a quarter in porous SiCOH, but H₂'s in hydrogenated carbon is six times too high. Against membranes that probably have pores or defects, with no mark, the activation energies of He and H₂ in SiC:H are six to eight times too high, and in the most methylated SiCOH, He's is about 20% too high and CO₂'s a third of the measured one. So a deposited film may pass a gas far more easily than these cells do.", "known_errors": "These are of the barrier to permeation in r²SCAN+rVV10, with percentages of the values' mean size. A case's cells scatter by 0.42 eV (37%) on average, as a standard deviation, so a median of five is itself rough. In cells of 22 films, nearly all of light elements, eight k-points or single points in a second code (our DFT code) each moved it by under 0.01 eV (under 1%) on average. Relaxing at the final settings moved it by 0.02 eV (1%), mostly through one cell that fell by a fifth. In the learned potential, eight copies of the cell with one molecule lowered it by 0.04 eV (3%) on average, and by up to 0.12 eV, in the 20 that converged. A harder search from another seed gave the same value, to 0.03 eV, in 24 of 28 cells, a lower one in two, a higher one in one, and no path in one. ", "film_alone": {"atoms_in_a_cell": {"O": 72, "Si": 24, "Ti": 12}, "density_g_per_cm3": 2.49, "median_gap_at_Γ_eV": {"r²SCAN+rVV10": 3.71, "rev-vdW-DF2": 3.31, "PBE0-D3(BJ)": 5.78, "r²SCAN": 3.71}}, "definitions": "A cell's path is the lowest that was found on which the gas can go on without end, in any one direction, through the periodic film. A window is a narrow place between two voids, and a top is a maximum of the energy along a path. The barrier to permeation is the highest top's energy minus the free gas's, and is negative where the whole path lies below that. The barrier to diffusion is that top's energy minus the cell's lowest site's, for a gas that has come to equilibrium among the sites. The gas has to stay whole, with no new covalent bond, though it may bind to a metal's ion, and H₂O, NH₃, HF and H₂ to any cation. Nothing here includes pinholes, cracks, grain boundaries, pores wider than a cell or transport after a reaction, any of which can carry far more in a real film. The potential searched the windows, dropping any hop in which the gas reacts, and it alone shows that a path joins up. DFT converged those of its tops that could be the highest, and their rivals, and then relaxed to both sides of the highest. A ring is a loop of the film's bonds at that top. The gas is followed in straight lines from the top to the minima on both sides, and may cross the smallest ring well before or after the top, which counts only if that ring is still whole. A larger ring is also named if one was found around the gas at the top. A top's lowest vibration is taken for the one along the path, and is left out. The gas's vibrations are harmonic, with the film held. One whose force constant is negative or under 0.05 eV/Å² is listed as soft, and is raised to that wherever it's used. The film's strain energy is that of its atoms as they stand, with the gas taken away, minus the relaxed film's. Two of the film's atoms count as bonded up to 0.33 Å beyond their covalent radii's sum, but not a metal to a metal, Si or Ge, nor two cations that only share an edge. A bond is listed as broken or made only if their distance also changes by more than 0.5 Å.", "cells_with_a_value": 5, "median_barrier_to_permeation_eV": {"r²SCAN+rVV10": 1.97, "rev-vdW-DF2": 2.0, "PBE0-D3(BJ)": 2.03, "r²SCAN": 2.29}, "methods_with_dispersion_agree_on_that": {"on_the_sign": true, "spread_eV": 0.06, "as_a_percent_of_r²SCAN+rVV10's": 3}, "median_barrier_to_diffusion_eV": {"r²SCAN+rVV10": 2.09, "rev-vdW-DF2": 2.21, "PBE0-D3(BJ)": 2.2, "r²SCAN": 2.12}, "r²SCAN+rVV10's_medians_with_the_gas's_zero-point_energy_eV": {"permeation": 1.99, "diffusion": 2.11}, "rough_permeability": {"about": "By transition-state theory at each cell's highest top alone: (kT/h) × (q_top/q_gas) × exp(−E/kT) × L²/(3V) ÷ RT. E is the barrier to permeation with no zero-point energy, L the path's repeat and V the cell's volume. q_top is the partition function of the gas's vibrations there, less the lowest, and q_gas the free ideal gas's in a unit volume, both from the bottoms of their wells. Every method takes r²SCAN+rVV10's vibrations. For a dilute gas, the flux through a film is this times the difference in pressure, divided by the thickness. It leaves out other paths and tops, tunnelling, the film's own motion and any change in the film on heating. It's therefore uncertain by a power of ten at best, and by many where the barrier is high, the film is cold or the cells differ.", "median_log10_of_mol_per_m_s_Pa": {"25 °C": {"r²SCAN+rVV10": -48.3, "rev-vdW-DF2": -48.8, "PBE0-D3(BJ)": -49.1, "r²SCAN": -53.7}, "200 °C": {"r²SCAN+rVV10": -35.8, "rev-vdW-DF2": -36.1, "PBE0-D3(BJ)": -36.2, "r²SCAN": -39.2}, "400 °C": {"r²SCAN+rVV10": -29.5, "rev-vdW-DF2": -29.7, "PBE0-D3(BJ)": -29.7, "r²SCAN": -31.8}, "900 °C": {"r²SCAN+rVV10": -23.0, "rev-vdW-DF2": -23.2, "PBE0-D3(BJ)": -23.1, "r²SCAN": -24.3}}, "r²SCAN+rVV10's_in_each_cell": {"25 °C": [-48.3, -43.5, -49.1, -48.6, -44.6], "200 °C": [-35.8, -32.8, -36.2, -35.9, -33.5], "400 °C": [-29.5, -27.4, -29.6, -29.5, -27.8], "900 °C": [-23.1, -21.9, -23.0, -23.0, -22.1]}}, "by_cell": {"cell 1": {"search": "The potential tried 74 windows and relaxed 23 hops among 17 sites, in 16,926 force calls. The path repeats after 11.4 Å. DFT was run at 2 of its 5 tops, and at 3 of rival paths.", "highest_top": {"energy_above_the_free_gas_eV": {"r²SCAN+rVV10": 1.97, "rev-vdW-DF2": 2.0, "PBE0-D3(BJ)": 2.06, "r²SCAN": 2.29}, "r²SCAN+rVV10": {"it_is": "a converged saddle", "zero-point_energy_above_the_free_gas's_eV": 0.02, "gas's_wavenumbers_per_cm": [160, 200], "nearest_contacts_Å": "Kr···O 2.73, Kr···O 2.74, Kr···O 2.75, Kr···O 2.82, Kr···O 2.90, Kr···Si 2.91", "gas's_Bader_charge": 0.01, "from_its_centre_to_the_untouched_film's_nearest_atom_Å": 1.86, "film's_largest_move_Å": "O 0.92", "film's_strain_energy_eV": 0.73, "film's_bonds_changed": "none", "film's_atoms_within_4_Å_of_that_centre": "O -1.91 1.94 -0.10; O 2.72 0.17 0.35; O 1.60 -2.18 0.51; O -0.82 -2.37 -1.28; O 0.46 2.62 1.15; Si -2.41 0.98 -1.31; O -2.78 -0.52 -0.82; O -1.32 0.85 -2.52; O 1.77 0.16 2.45; Si 2.41 -1.17 1.56; Ti 2.07 1.89 1.57; Si -2.36 -2.08 -0.78; Si -0.99 3.11 0.55; Ti 0.59 -3.26 -0.53; O -2.45 -2.61 0.75; O 1.66 2.77 -1.92; O -0.70 -1.04 3.80"}}, "barrier_to_diffusion_eV": {"r²SCAN+rVV10": 2.25, "rev-vdW-DF2": 2.21, "PBE0-D3(BJ)": 2.33, "r²SCAN": 2.3}, "the_step_across_that_top_in_r²SCAN+rVV10": {"gas's_move_Å": 6.5, "film's_largest_move_Å": 0.6, "smallest_ring_found_that_the_gas_passes_through": "Ti₂Si₄O₆", "top_above_the_minima_on_its_two_sides,_at_the_relaxations'_settings_eV": [2.25, 1.0]}}, "cell 2": {"search": "The potential tried 74 windows and relaxed 19 hops among 16 sites, in 15,342 force calls. The path repeats after 11.8 Å. DFT was run at 1 of its 3 tops, and at 7 of rival paths.", "highest_top": {"energy_above_the_free_gas_eV": {"r²SCAN+rVV10": 1.7, "rev-vdW-DF2": 1.68, "PBE0-D3(BJ)": 1.92, "r²SCAN": 2.01}, "r²SCAN+rVV10": {"it_is": "a converged saddle", "zero-point_energy_above_the_free_gas's_eV": 0.02, "gas's_wavenumbers_per_cm": [160, 190], "nearest_contacts_Å": "Kr···O 2.73, Kr···O 2.75, Kr···O 2.79, Kr···Ti 2.80, Kr···O 2.85, Kr···O 2.87", "gas's_Bader_charge": 0.03, "from_its_centre_to_the_untouched_film's_nearest_atom_Å": 2.2, "film's_largest_move_Å": "O 0.80", "film's_strain_energy_eV": 0.74, "film's_bonds_changed": {"made": {"Ti–O": 1}}, "film's_atoms_within_4_Å_of_that_centre": "O 0.79 1.65 2.03; O -2.48 -0.46 -1.09; O 2.72 0.33 0.52; Ti -2.29 1.39 -0.80; O 1.97 -1.90 -0.79; O -0.54 -2.58 -1.15; O -1.07 2.76 0.09; Si -1.64 -1.64 -1.90; Ti -0.98 2.10 2.15; Si 2.93 -1.28 0.36; Si 2.37 1.33 1.76; O -2.66 1.35 1.32; O -0.87 -0.80 -3.07; O -1.48 1.78 -2.48; Si 1.00 -3.11 -1.29; O 2.61 -1.92 1.84"}}, "barrier_to_diffusion_eV": {"r²SCAN+rVV10": 1.98, "rev-vdW-DF2": 1.9, "PBE0-D3(BJ)": 2.2, "r²SCAN": 2.03}, "the_step_across_that_top_in_r²SCAN+rVV10": {"gas's_move_Å": 6.9, "film's_largest_move_Å": 0.4, "smallest_ring_found_that_the_gas_passes_through": "Ti₂Si₄O₆", "top_above_the_minima_on_its_two_sides,_at_the_relaxations'_settings_eV": [1.89, 1.94]}}, "cell 3": {"search": "The potential tried 72 windows and relaxed 31 hops among 23 sites, in 16,920 force calls. The path repeats after 16.3 Å. DFT was run at 3 of its 6 tops, and at 1 of rival paths.", "highest_top": {"energy_above_the_free_gas_eV": {"r²SCAN+rVV10": 2.04, "rev-vdW-DF2": 2.18, "PBE0-D3(BJ)": 2.07, "r²SCAN": 2.37}, "r²SCAN+rVV10": {"it_is": "a converged saddle", "zero-point_energy_above_the_free_gas's_eV": 0.02, "gas's_wavenumbers_per_cm": [140, 190], "nearest_contacts_Å": "Kr···O 2.66, Kr···O 2.67, Kr···O 2.78, Kr···O 2.85, Kr···O 2.89, Kr···Si 2.95", "gas's_Bader_charge": 0.03, "from_its_centre_to_the_untouched_film's_nearest_atom_Å": 2.19, "film's_largest_move_Å": "O 0.58", "film's_strain_energy_eV": 1.01, "film's_bonds_changed": "none", "film's_atoms_within_4_Å_of_that_centre": "O 2.52 0.34 -0.78; O -2.63 0.33 -0.30; O 1.07 -2.21 1.31; O 0.90 2.53 -0.95; O -1.73 -1.78 1.48; Si 2.24 1.87 -0.35; Si -0.48 -2.75 1.12; O 2.12 1.98 1.25; O -1.42 1.94 -2.13; Ti -2.93 -0.37 1.37; O -0.58 -3.20 -0.44; Si -2.76 1.57 -1.29; O -2.27 0.96 2.44; O -1.12 -1.88 -2.72; Si 0.03 2.66 -2.28; O 2.52 -2.12 -1.83; Ti 3.65 -0.96 -0.99; Si -1.16 -3.28 -1.93"}}, "barrier_to_diffusion_eV": {"r²SCAN+rVV10": 1.93, "rev-vdW-DF2": 1.96, "PBE0-D3(BJ)": 1.91, "r²SCAN": 1.94}, "the_step_across_that_top_in_r²SCAN+rVV10": {"gas's_move_Å": 6.5, "film's_largest_move_Å": 0.8, "smallest_ring_found_that_the_gas_passes_through": "Ti₃Si₄O₇", "top_above_the_minima_on_its_two_sides,_at_the_relaxations'_settings_eV": [1.36, 1.58]}}, "cell 4": {"search": "The potential tried 74 windows and relaxed 24 hops among 18 sites, in 17,323 force calls. The path repeats after 11.6 Å. DFT was run at 1 of its 3 tops, and at 5 of rival paths.", "highest_top": {"energy_above_the_free_gas_eV": {"r²SCAN+rVV10": 2.0, "rev-vdW-DF2": 2.06, "PBE0-D3(BJ)": 2.03, "r²SCAN": 2.31}, "r²SCAN+rVV10": {"it_is": "a converged saddle", "zero-point_energy_above_the_free_gas's_eV": 0.02, "gas's_wavenumbers_per_cm": [110, 180], "nearest_contacts_Å": "Kr···O 2.78, Kr···O 2.80, Kr···O 2.87, Kr···O 2.95, Kr···O 2.96, Kr···Si 3.07", "gas's_Bader_charge": 0.02, "from_its_centre_to_the_untouched_film's_nearest_atom_Å": 1.81, "film's_largest_move_Å": "O 1.12", "film's_strain_energy_eV": 1.4, "film's_bonds_changed": {"broken": {"Ti–O": 1}, "made": {"Ti–O": 1}}, "film's_atoms_within_4_Å_of_that_centre": "O -2.06 -1.81 0.47; O 0.05 2.24 -1.68; O 1.83 2.17 0.44; O 0.51 -2.72 1.03; O 2.84 -0.81 0.25; Si -0.89 -2.93 0.20; Si 1.58 2.38 -1.15; O -2.87 0.76 0.91; Si -3.15 -0.67 0.23; Ti 2.99 0.82 0.98; O -0.46 -2.98 -1.37; O 2.50 1.26 -1.86; O -1.37 2.89 1.46; O -3.21 -0.29 -1.42; Si -2.59 1.96 1.98; O 2.46 -2.92 -1.19"}}, "barrier_to_diffusion_eV": {"r²SCAN+rVV10": 2.31, "rev-vdW-DF2": 2.32, "PBE0-D3(BJ)": 2.34, "r²SCAN": 2.35}, "the_step_across_that_top_in_r²SCAN+rVV10": {"gas's_move_Å": 5.7, "film's_largest_move_Å": 0.8, "smallest_ring_found_that_the_gas_passes_through": "Ti₃Si₄O₇", "larger_ring_found_around_the_gas_at_the_top": "Ti₄Si₄O₈", "top_above_the_minima_on_its_two_sides,_at_the_relaxations'_settings_eV": [1.84, 1.11]}}, "cell 5": {"search": "The potential tried 72 windows and relaxed 16 hops among 23 sites, in 12,978 force calls. The path repeats after 11.8 Å. DFT was run at 1 of its 4 tops, and at 1 of rival paths.", "highest_top": {"energy_above_the_free_gas_eV": {"r²SCAN+rVV10": 1.76, "rev-vdW-DF2": 1.95, "PBE0-D3(BJ)": 1.84, "r²SCAN": 2.08}, "r²SCAN+rVV10": {"it_is": "a converged saddle", "zero-point_energy_above_the_free_gas's_eV": 0.02, "gas's_wavenumbers_per_cm": [140, 180], "nearest_contacts_Å": "Kr···O 2.76, Kr···O 2.84, Kr···O 2.85, Kr···O 2.87, Kr···O 2.87, Kr···O 2.94", "gas's_Bader_charge": 0.02, "from_its_centre_to_the_untouched_film's_nearest_atom_Å": 1.77, "film's_largest_move_Å": "O 1.15", "film's_strain_energy_eV": 0.86, "film's_bonds_changed": "none", "film's_atoms_within_4_Å_of_that_centre": "O -0.89 -2.28 -1.27; O 1.16 2.58 -0.16; O 0.02 1.63 -2.34; O 0.62 1.48 2.38; O -0.94 -0.61 2.65; O 0.02 -2.69 1.19; Si 1.44 2.04 -1.67; O -2.77 -0.22 -1.38; O 2.49 0.81 -1.68; Si 0.12 -3.13 -0.34; Si -2.44 -1.82 -1.10; Si 1.32 2.60 1.46; Si -0.52 0.78 3.30; Si -0.64 -2.21 2.58; O 1.65 -2.94 -0.81; O -3.08 -2.36 0.25; O 3.69 -1.24 -0.67"}}, "barrier_to_diffusion_eV": {"r²SCAN+rVV10": 2.09, "rev-vdW-DF2": 2.26, "PBE0-D3(BJ)": 2.03, "r²SCAN": 2.12}, "the_step_across_that_top_in_r²SCAN+rVV10": {"gas's_move_Å": 6.1, "film's_largest_move_Å": 0.8, "smallest_ring_found_that_the_gas_passes_through": "Si₇O₇", "larger_ring_found_around_the_gas_at_the_top": "TiSi₇O₈", "top_above_the_minima_on_its_two_sides,_at_the_relaxations'_settings_eV": [1.98, 1.69]}}}, "notes_on_the_results": {"doubts": ["At cell 3's lowest site, the film has settled 0.09 eV below its first form, even with the gas taken out, so that energy counts from the settled film."]}, "run_times": ["r²SCAN+rVV10 relaxation and vibrations of the free gas, in VASP (1 atoms): 47 s on 16 vCPUs (AMD EPYC).", "single points in r²SCAN+rVV10, then rev-vdW-DF2, then r²SCAN, then PBE0-D3(BJ), in VASP, 17 runs (1 to 109 atoms): 177 to 5,480 s each on 16 vCPUs (AMD EPYC, Intel Xeon).", "r²SCAN+rVV10 relaxation of the film alone, in VASP, 12 runs (108 atoms): 319 to 1,864 s each on 16 vCPUs (AMD EPYC, Intel Xeon).", "the search for sites and paths with the learned potential PET-MAD-S 1.6, 5 runs (109 atoms): 1,804 to 3,127 s each on 16 vCPUs (AMD EPYC).", "r²SCAN+rVV10 relaxation of the gas at a site, in VASP, 13 runs (109 atoms): 224 to 1,191 s each on 16 vCPUs (AMD EPYC, Intel Xeon).", "r²SCAN+rVV10 search for the saddle at a top, in VASP, 25 runs (109 atoms): 490 to 4,214 s each on 16 vCPUs (AMD EPYC, Intel Xeon).", "r²SCAN+rVV10 relaxations from both sides of the highest top, in VASP, 5 runs (109 atoms): 1,970 to 3,651 s each on 16 vCPUs (AMD EPYC, Intel Xeon).", "single points in r²SCAN+rVV10, in VASP, 10 runs (108 atoms): 443 to 1,134 s each on 16 vCPUs (AMD EPYC, Intel Xeon).", "r²SCAN+rVV10 vibrations of the gas in the held film, in VASP, 10 runs (109 atoms): 633 to 1,101 s each on 16 vCPUs (AMD EPYC, Intel Xeon)."]}